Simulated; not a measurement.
{"formula": "Sr4Ti5Si4O22", "space_group": "C2/m", "property": "Seebeck coefficient against doping and temperature", "of": {"carriers": "electrons"}, "method": {"name": "Boltzmann equation at a constant relaxation time, on r²SCAN's bands with spin–orbit coupling", "program": "The DFT code and BoltzTraP2 26.3.1", "known_error": "In our only tests with gaps over 1 eV in r²SCAN, on three oxides and TiCoSb, whose gaps reach 2.2 eV, it fell short of all 14 measured coefficients, typically by a third. Our checks add no k-points between the lines that a note describes, so a value can occasionally be off by several times what they show, above all where many bands cross near an edge, as in a supercell."}, "notes": ["Each mass is that of one parabolic band with as many electrons and the same conductivity or Seebeck coefficient.", "While one sign of carrier conducts, the coefficient depends on how the relaxation time changes with energy, and not on its length. The second set of values has scattering in proportion to the density of states, which in doped crystals missed measurements by more, nearly always falling short, and sometimes had the wrong sign.", "The highest power factor is sought among the dopings of 10¹⁷ to 10²¹ per cm³ that give the coefficient the carriers' own sign, and leave the Fermi level within 0.5 eV of the gap.", "Doping only moves the Fermi level in the static crystal's bands, which is crude at 10²¹ per cm³. Phonon drag and polarons are left out, and whether the crystal can be so doped or so heated isn't calculated.", "The remaining notes are on the crystal's structure and ground state.", "The gap in r²SCAN is typically 20 to 30% too narrow, by our tests."], "caution": "Some of these results are doubtful; see the notes after them.", "values": {"net_doping_per_cm3": [1e+18, 1e+19, 1e+20, 1e+21], "seebeck_coefficient_microvolt_per_K": {"300 K": [-526, -328, -133, -17], "600 K": [-586, -387, -190, -36], "900 K": [-622, -423, -226, -58]}, "seebeck_coefficient_with_scattering_by_density_of_states_microvolt_per_K": {"300 K": [-520, -322, -126, 0], "600 K": [-575, -376, -178, -7], "900 K": [-604, -406, -206, -19]}, "seebeck_coefficient_by_axis_microvolt_per_K": {"best conducting": {"300 K": [-524, -326, -131, -24], "600 K": [-582, -383, -185, -52], "900 K": [-613, -414, -216, -79]}, "second": {"300 K": [-528, -329, -135, -7], "600 K": [-590, -392, -196, -15], "900 K": [-631, -433, -236, -27]}, "third": {"300 K": [null, null, null, null], "600 K": [null, null, null, null], "900 K": [null, null, null, null]}}, "conductivity_over_relaxation_time_1e18_per_ohm_m_s": {"300 K": [0.029, 0.29, 2.8, 19], "600 K": [0.027, 0.27, 2.6, 19], "900 K": [0.025, 0.25, 2.4, 18]}, "conductivity_over_relaxation_time_by_axis_1e18_per_ohm_m_s": {"best conducting": {"300 K": [0.047, 0.46, 4.5, 32], "600 K": [0.043, 0.42, 4.1, 32], "900 K": [0.038, 0.38, 3.7, 31]}, "second": {"300 K": [0.041, 0.41, 4.0, 26], "600 K": [0.039, 0.39, 3.8, 24], "900 K": [0.037, 0.37, 3.7, 22]}, "third": {"300 K": [null, null, null, null], "600 K": [null, null, null, null], "900 K": [null, null, null, null]}}, "fermi_level_above_the_conduction_band_bottom_eV": {"300 K": [-0.11, -0.04, 0.04, 0.33], "600 K": [-0.25, -0.13, 0.01, 0.33], "900 K": [-0.41, -0.23, -0.04, 0.31]}, "conductivity_mass_in_electron_masses": {"300 K": [0.97, 0.97, 1.0, 1.5], "600 K": [1.0, 1.0, 1.1, 1.5], "900 K": [1.1, 1.1, 1.2, 1.6]}, "seebeck_mass_in_electron_masses": {"300 K": [1.3, 1.3, 1.1, 0.56], "600 K": [1.0, 1.0, 0.95, 0.6], "900 K": [0.9, 0.9, 0.86, 0.65]}, "highest_power_factor_over_relaxation_time_1e10_W_per_m_K2_s": {"300 K": 5.2, "600 K": 9.7, "900 K": 13}, "doping_at_that_power_factor_per_cm3": {"300 K": 6e+19, "600 K": 1e+20, "900 K": 2e+20}, "seebeck_coefficient_at_that_power_factor_microvolt_per_K": {"300 K": -170, "600 K": -174, "900 K": -174}, "gap_of_these_bands_eV": 2.42}, "structure": {"cell": {"a": 13.962, "b": 5.631, "c": 11.887, "beta": 114.35}, "sites": [["Sr", "4i", 0.265, 0, 0.233], ["Sr", "4i", 0.4538, 0, 0.7604], ["Ti", "2a", 0, 0, 0], ["Ti", "4h", 0, 0.2574, 0.5], ["Ti", "4i", 0.2265, 0, 0.4995], ["Si", "4i", 0.0943, 0, 0.7701], ["Si", "4i", 0.3427, 0, 0.9534], ["O", "4i", 0.0302, 0, 0.8563], ["O", "4i", 0.0951, 0, 0.5004], ["O", "4i", 0.2215, 0, 0.8449], ["O", "4i", 0.3534, 0, 0.0905], ["O", "4i", 0.4075, 0, 0.5006], ["O", "8j", 0.0635, 0.2348, 0.6819], ["O", "8j", 0.1055, 0.2604, 0.0814], ["O", "8j", 0.2083, 0.2499, 0.3819]], "relaxed_in": "r²SCAN", "starting_structure": "a measured one from the Crystallography Open Database"}, "ground_state": {"method": "r²SCAN", "program": "dft", "energy_above_hull_meV_per_atom": 0, "magnetic_order": "none"}, "notes_on_the_results": {"notes": ["The bands have a gap of 2.42 eV, against a gap of 2.42 eV without spin–orbit coupling.", "Within 0.3 eV of their bottom, the conduction bands have minima at the zone-boundary point k = (0, 0, 0.5) (one valley). Here k is in the reciprocal axes of the conventional cell. Valleys with a barrier of under 15 meV between them count as one. Where two bands cross, the interpolation can make the crossing look like a valley.", "The sums count the calculated bands' states within 1.2 eV of the band edges, with BoltzTraP2's limit on the Fermi function's argument (fd._FD_XMAX) set to 60. For the second set, our script finds the mean squared velocity at each energy in bins of 0.005 meV, on up to eight randomly shifted k-meshes.", "BoltzTraP2 interpolated the bands from 979 k-points that symmetry leaves distinct, and misses further points near the edges by about 1 meV. The crystal's lattice planes lie up to 10.8 Å apart, so each k-point near a band edge was put on a line of 16 across the zone, at right angles to those planes. As a check, the sums were repeated with lines of half as many, and with a Fourier series that is smoother from one line to the next, each time with other random shifts. That changes the given tables of Seebeck coefficients and conductivities by 1% or less, with a coefficient's size taken as at least 86 μV/K and at most 500. Any that it changes by over 5%, or doesn't give, is null, as is an axis's coefficient wherever its conductivity is. So is any mass or power factor that rests on one, or itself changes by over 10%, or whose best doping isn't settled.", "The values without an axis are for grains of all orientations side by side. In so low a symmetry the axes are the conductivity's principal ones, which are found anew at each doping and temperature. It can conduct under 5% as well along the third as it does at best, so the coefficient there is of little use."]}, "run_times": {"this_property": ["r²SCAN+SOC single point with band energies, 3 runs (35 atoms, 24 k-points): from 44 s (bands at 32 k-points) to 85 s (bands at 70 k-points) on 16 vCPUs (AMD EPYC), summing to 3.0 min.", "r²SCAN+SOC single point with band energies, 6 runs (35 atoms, 24 k-points): from 89 s (bands at 145 k-points) to 8.9 min (bands at 146 k-points) on 16 vCPUs (Intel Xeon), summing to 29 min.", "BoltzTraP2, band interpolation and Boltzmann transport, 3 runs (35 atoms, 22 bands): from 21 s (495 irreducible k-points) to 37 s (979 irreducible k-points) on 4 vCPUs (AMD EPYC), summing to 86 s.", "BoltzTraP2, band interpolation and search for valleys (35 atoms, 22 bands, 113 irreducible k-points): 2 s on 4 vCPUs (Intel Xeon).", "Together these used 8.7 vCPU-hours."]}}